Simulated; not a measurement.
{"formula": "GdAlO3", "space_group": "Pnma", "property": "the elastic constants, and the bulk, shear and Young's moduli", "method": {"name": "small strains, starting from the crystal as relaxed in optB86b-vdW", "program": "VASP 6.6.1", "run_in": "optB86b-vdW", "as_run": ["VASP strained the relaxed crystal, in optB86b-vdW."], "in_general": "The cell is strained slightly along each independent direction, its atoms are relaxed, and the elastic constants are read from the stresses, in the ground state's own method and magnetic order. The moduli are Hill's means for a dense polycrystal at 0 K. They say how a perfect crystal gives at first, and nothing of when it yields or breaks. Our DFT code, VASP or ABINIT gives the forces and stresses, and our own scripts fit the constants to them. Outside our DFT code they also relax the atoms, and they correct VASP's stress for its cutoff."}, "notes": ["VASP strained the relaxed crystal, in optB86b-vdW."], "values": {"bulk_modulus_in_GPa": 194, "shear_modulus_in_GPa": 115, "Young's_modulus_in_GPa": 288}, "structure": {"cell": {"a": 5.328, "b": 7.464, "c": 5.257}, "sites": [["Gd", "4c", 0.0416, 0.25, 0.4905], ["Al", "4a", 0, 0, 0], ["O", "4c", 0.484, 0.25, 0.5762], ["O", "8d", 0.213, 0.5405, 0.7133]], "relaxed_in": "optB86b-vdW", "starting_structure": "a measured one from the Crystallography Open Database"}, "notes_on_the_results": {"notes": ["Elastic constants in GPa (atoms relaxed under strains of about 1%, x along a and y in the plane of a and b): C₁₁ = 290, C₁₂ = 120, C₁₃ = 120, C₂₂ = 330, C₂₃ = 145, C₃₃ = 370, C₄₄ = 136, C₅₅ = 97.7, C₆₆ = 150.", "A polycrystal, by Hill's mean: bulk modulus 194 GPa, shear modulus 115 GPa, Young's modulus 288 GPa, Poisson's ratio 0.25."]}, "run_times": {"this_calculation": ["The learned potential PET-OMat, finite-difference Hessian to precondition DFT's relaxation, 7 runs (20 atoms): 11 to 12 s each on 4 vCPUs (AMD EPYC), summing to 83 s.", "VASP, optB86b-vdW relaxation in a fixed cell for the elastic constants, 7 runs (20 atoms, 96 k-points, spin-polarised): from 4.8 min (2 steps) to 9.8 min (3 steps) on 32 vCPUs, summing to 51 min.", "Together these used 27 vCPU-hours."]}}